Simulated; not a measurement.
{"formula": "Pr3NbO7", "space_group": "Cmcm", "property": "band gap under pressure", "method": {"name": "r²SCAN, from cells of slightly less and more volume with the shape and atoms relaxed, at 0 K", "program": "our DFT code", "known_error": "In our tests of r²SCAN on nine mostly stiff crystals without moments, the gap's dE/d ln V was on average 1.0 eV from the measured one and its dE/dP 7 meV per GPa, though a soft crystal's error per GPa can be many times that; none of those tests used our PAW files with 4f in the core."}, "notes": ["With 4f held in the core, the band edges are those of the other electrons, and the real crystal may have a 4f level between them.", "The remaining notes are on the crystal's structure and ground state.", "Pr is calculated as trivalent, with its 4f electrons held in the core, so their moment and levels are left out. Its PAW file is pslibrary's, regenerated with an added f projector that was set by agreement with VASP.", "Pr's filled 4f level can really lie above the anions' bands, and narrow the gap greatly.", "The gap in r²SCAN is usually too narrow, unless a real 4f level lies inside it."], "caution": "Some of these results are doubtful; see the notes after them.", "structure": {"cell": {"a": 11.085, "b": 7.532, "c": 7.723}, "sites": [["Pr", "4a", 0, 0, 0], ["Pr", "8g", 0.2245, 0.3009, 0.25], ["Nb", "4b", 0, 0.5, 0], ["O", "4c", 0, 0.4304, 0.25], ["O", "8g", 0.1307, 0.0248, 0.25], ["O", "16h", 0.1253, 0.3147, 0.536]], "relaxed_in": "r²SCAN", "starting_structure": "a calculated one from the Materials Project"}, "values": {"gap_slope_with_pressure_meV_per_GPa": -6.5, "gap_slope_with_log_volume_eV": 0.84, "least_direct_gap_slope_with_log_volume_eV": 2.08, "hydrostatic_bulk_modulus_GPa": 131}, "ground_state": {"method": "r²SCAN", "program": "our DFT code", "energy_above_hull_meV_per_atom": 0, "band_gap_eV": 3.29, "magnetic_order_without_4f_moments": "none"}, "notes_on_the_results": {"notes": ["With 2% less and more volume (steps of 0.02 in ln V), and the shape and atoms relaxed, the pressure changes by +2.69 and −2.53 GPa, which is a bulk modulus of 131 GPa. Each 1% of volume changes a by 0.15%, b by 0.53% and c by 0.32%.", "The r²SCAN gap changes by −20 meV when squeezed and by +14 meV when stretched, so dE/d ln V is 0.84 eV and dE/dP is −6.5 meV per GPa.", "The least direct gap changes by −44 meV when squeezed and by +39 meV when stretched, so its dE/d ln V is 2.08 eV and its dE/dP is −15.9 meV per GPa.", "A slope of under 1 eV in the volume is within the method's error, so even its sign is unsure."]}, "run_times": {"this_property": ["Our DFT code, r²SCAN relaxation in a fixed cell, 6 runs (22 atoms, 128 k-points): from 15 s (2 steps) to 29 s (4 steps) on 16 vCPUs (AMD EPYC), summing to 2.1 min.", "Our DFT code, r²SCAN single point with band energies, 3 runs (22 atoms, 36 k-points, bands at 36 k-points): 9 s each on 16 vCPUs (AMD EPYC), summing to 27 s.", "Together these used 40 vCPU-minutes."]}}